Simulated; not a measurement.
{"material": "amorphous Hf₈₂Y₁₀La₈ oxide", "nominal_atomic_percent": {"Hf": 28.18, "La": 2.75, "O": 65.64, "Y": 3.44}, "how_its_cells_were_made": "The learned potential PET-MAD-S 1.6 cooled 6 melts of about 99 atoms (starting temperature 4400 to 4500 K) at 97 to 300 K/ps, with its pressure corrected to DFT's, to 45% of their starting temperature, and then to 300 K in a few ps. VASP, in r²SCAN+rVV10 without spin, then relaxed each glass's atoms and volume at 0 K. Springs kept the hot anions from pairing. So fast a quench leaves more disorder than a real glass has, and the composition may really crystallise or unmix.", "cell": "Number 4 of 6. One cell's values scatter about the glass's.", "atoms_in_the_cell": {"Hf": 28, "La": 3, "O": 65, "Y": 3}, "structure": {"method": "A learned potential's quench, last relaxed in r²SCAN+rVV10 by our DFT code.", "cubic_cell_side_angstrom": 10.775, "positions_angstrom": {"Hf": [[4.42, 7.46, 10.44], [9.09, 10.38, 2.26], [10.0, 10.75, 9.35], [6.23, 1.27, 3.25], [7.46, 8.61, 4.86], [8.25, 2.69, 8.16], [9.01, 2.28, 4.6], [10.75, 7.51, 3.67], [3.58, 3.42, 4.83], [6.22, 5.29, 6.31], [3.32, 10.14, 9.07], [1.52, 9.98, 0.96], [8.72, 7.95, 7.88], [0.73, 2.79, 2.28], [1.2, 7.15, 8.65], [9.67, 7.24, 0.31], [5.6, 0.91, 6.47], [2.96, 2.01, 10.49], [4.22, 8.63, 2.83], [2.77, 6.7, 5.16], [7.02, 7.61, 1.82], [1.69, 6.26, 1.32], [0.15, 9.85, 5.66], [8.09, 2.61, 0.86], [0.07, 4.99, 6.4], [10.66, 3.86, 9.96], [6.96, 5.33, 9.94], [2.9, 0.59, 3.7]], "La": [[4.62, 4.57, 1.81], [3.43, 4.57, 8.23], [1.14, 1.83, 6.98]], "O": [[7.61, 10.23, 3.64], [3.03, 9.02, 0.05], [7.01, 1.67, 5.09], [4.42, 6.3, 6.44], [2.03, 2.42, 3.85], [0.82, 4.19, 8.26], [3.62, 6.99, 1.61], [10.47, 6.19, 2.07], [5.24, 6.06, 9.06], [8.3, 1.28, 10.04], [1.83, 6.75, 3.34], [2.61, 6.42, 10.01], [6.67, 1.51, 8.02], [7.02, 7.33, 6.69], [2.15, 1.1, 1.71], [7.69, 2.89, 2.9], [0.22, 5.86, 10.32], [10.19, 1.96, 8.65], [7.21, 0.76, 1.48], [4.16, 10.59, 7.34], [8.38, 8.83, 0.94], [8.16, 6.01, 1.1], [3.86, 5.21, 4.07], [7.11, 4.44, 7.93], [6.54, 3.72, 0.42], [4.9, 3.66, 6.41], [1.05, 2.63, 0.13], [0.6, 8.17, 1.17], [1.81, 6.21, 6.97], [10.45, 8.39, 9.37], [0.24, 10.35, 7.6], [8.53, 7.52, 3.36], [8.3, 9.74, 8.77], [3.8, 3.75, 10.55], [2.69, 8.41, 8.16], [4.78, 10.59, 3.13], [6.0, 7.77, 3.55], [10.15, 6.5, 7.6], [7.21, 5.02, 4.71], [4.15, 1.42, 5.17], [3.81, 8.34, 4.84], [8.16, 6.9, 9.52], [9.81, 3.63, 1.24], [10.15, 6.0, 4.85], [10.34, 10.59, 0.59], [10.35, 3.6, 3.9], [5.84, 6.33, 0.67], [9.39, 3.39, 6.49], [1.81, 0.11, 5.28], [2.41, 9.56, 2.77], [4.73, 2.62, 3.02], [2.86, 2.19, 8.52], [1.97, 4.39, 1.83], [9.13, 8.77, 5.99], [5.56, 8.84, 1.09], [10.37, 9.54, 3.55], [8.64, 3.9, 9.77], [6.25, 9.84, 5.95], [4.47, 0.63, 10.29], [1.62, 0.17, 9.86], [9.85, 1.38, 2.74], [9.96, 0.89, 5.51], [1.97, 3.97, 5.93], [5.19, 8.94, 9.19], [1.05, 8.08, 5.33]], "Y": [[6.55, 10.5, 10.24], [8.83, 5.07, 3.14], [4.88, 8.41, 6.98]]}}, "density": {"method": "The volume that VASP's r²SCAN+rVV10 gave after the learned potential's quench.", "known_error": "It was 4% from the measured density (root mean square) in 45 oxide glasses and dense films.", "g_per_cm3": 8.92}, "thermal_conductivity": {"method": "Calculated by the harmonic theory of Allen and Feldman, in r²SCAN+rVV10 without spin, by our plane-wave PAW DFT code. That relaxed the cell's atoms again at its volume, to 0.003 eV/Å, and found its force constants by perturbation theory, at 500 eV and Γ. They were interpolated to 4×4×4 wavevectors, with the long-ranged forces of the Born charges. A mode's diffusivity sums its couplings to the others by the heat flux, and we gave that sum's delta function a Gaussian's standard deviation of 1.1 meV, which is four spacings of the lower half of the modes. The modes have Bose–Einstein statistics, and the structure is frozen at every temperature. Anharmonicity, the long free paths of sound waves, any electrons' heat and a film's interfaces are left out.", "known_error": "It usually reads low, and it failed its check on films. For about 55 bulk oxide glasses at room temperature, it gave a median 0.8 of the measured value, and 0.65 to 1.1 for eight in ten. About a quarter of those were measured as diffusivities, which we multiplied by our own heat capacities. For 19 oxide and nitride films the median was 0.8 too, but that range was 0.5 to 1.6, and it predicted the changes between one laboratory's films no better than assuming none. In–Zn and In–Ga–Zn oxides read 0.45 to 0.75, and no oxide of Hf or Zr could be checked. Other temperatures are nearly unchecked, and the cold values can be much lower still, as Si₃N₄'s was at 100 K.", "at_300_k_w_per_m_k": 0.882, "along_x_y_and_z_at_300_k_w_per_m_k": [0.902, 0.867, 0.878], "by_temperature_w_per_m_k": {"100 K": 0.443, "150 K": 0.608, "200 K": 0.731, "250 K": 0.819, "300 K": 0.882, "400 K": 0.961, "500 K": 1.0, "600 K": 1.03}}, "dielectric_response": {"method": "Perturbation theory in r²SCAN+rVV10 by our DFT code, on a shifted 2×2×2 mesh, with the ions' part from the harmonic modes at Γ. One soft mode can dominate that part in a cell.", "known_error": "These weren't themselves checked against measurements. In 356 oxide cells both constants were a median 2% above those of a method in VASP, whose static constant erred by about 25% against measured oxides. That one was 1.6 to 1.8 times too high for five of nine films with much La or Zr, and only 0.4 to 0.6 of the four highest measured constants, those of Nb₂O₅, SrTa₂O₆, LaLuO₃ and a bismuth borate.", "electronic_dielectric_constant": 4.39, "static_dielectric_constant": 21.7, "mean_born_charges_e": {"Hf": 4.96, "La": 4.28, "O": -2.52, "Y": 4.0}}, "notes_on_the_results": {"remarks": ["1 of the 6 melts showed Bragg peaks at first, and ended amorphous only when cooled again, faster."]}, "run_times": ["r²SCAN+rVV10 relaxation, perturbation theory with a field and Allen–Feldman sums in our DFT code (99 atoms): 804 s on 16 vCPUs (AMD EPYC)."]}